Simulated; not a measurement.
{"material": "amorphous B₆₈H₂₁C₁₁ at 1.583 g/cm³", "family": "covalent amorphous films", "design": {"base": "B", "second": "C", "second_percent": 11, "third": "H", "third_percent": 21, "fourth": null, "fourth_percent": 0, "packing": 69}, "nominal_atomic_percent": {"B": 68.0, "C": 11.0, "H": 21.0}, "method": "One cell of this glass, which learned potentials quenched from the melt and DFT then relaxed. One cell's values scatter about the glass's. Springs hindered gas molecules from forming while it was hot, and where there is Si they also hinder any O from bonding to C or H. The density is an input. So fast a quench leaves far more dangling bonds than a real film has, and the composition may really crystallise or unmix. VASP then calculated the cells in r²SCAN+rVV10 at one k-point, without spin. A cell counts as relaxed if no force is over 0.15 eV/Å. A learned potential proposes how the ions follow a strain or a field, and directions in which it slides are pinned. That can leave one cell's modulus a fifth too high. The moduli are Voigt's averages, an upper bound. Neighbours are counted within 0.4 Å of the sum of their covalent radii but not across four-membered rings, and their means are over the atoms other than hydrogen. The mean bond length averages each kind of bond's median, and leaves out bonds to hydrogen. The formation energy is from the elements' crystals and molecules, whose runs had their own cutoff and k-meshes, with no correction. The electrons' responses are plain r²SCAN's. The spectrum is of independent electrons on a finer mesh, with the empty bands raised by HSE06's shift. The index is at 633 nm, from ε∞ in a finite field, with that spectrum's dispersion. A defect's absorption can pull a cell's index below √ε∞.", "check_against_measurements": {"summary": "Against measurements on deposited films, at their measured densities, this method's mean error, and its root-mean-square error in a change, were: Young's modulus 15% high and 31% (9 cases, and 4 with no value); index 31% high and 76% (10 cases, and 7 with no value); dielectric constant κ 4% low and 23% (13 cases, and 1 with no value). Over amorphous materials of all sorts, they were 1% high and 2% for 50 bond lengths, and 1% high and 13% for 53 coordination numbers. The index did no better than predicting no change. No formation energy or thermal conductivity was compared.", "properties": {"Young's modulus": {"bar": "missed, with an error in a change of 31%, against a bar of 22% and 143% for predicting no change", "least_change_taken_as_resolved": "37%"}, "dielectric constant κ": {"bar": "missed, with an error in a change of 23%, against a bar of 15% and 40% for predicting no change", "least_change_taken_as_resolved": "27%"}, "mean bond length": {"bar": "missed, with an error in a change of 2.7% among films, against a bar of 2% and 22% for predicting no change", "least_change_taken_as_resolved": "4%"}, "mean coordination number": {"bar": "missed, with an error in a change of 13% (15% among films), against a bar of 10% and 69% for predicting no change", "least_change_taken_as_resolved": "17%"}}, "failed": {"refractive index": "an error in a change of 76%, against a bar of 3.5% and 18% for predicting no change"}}, "caution": "Some of these results are doubtful; see the notes after them.", "atoms_in_the_cell": {"B": 78, "C": 13, "H": 24}, "density_g_per_cm3": 1.583, "mean_coordination": 5.275, "mean_bond_length_angstrom": 1.753, "formation_energy_ev_per_atom": 0.196, "pressure_gpa": -2.174, "hse06_gap_between_levels_at_gamma_ev": 1.119, "failures": ["It gave no elastic constants. The learned potential, which proposes the ions' moves, kept sliding into other minima.", "It gave no response to a field. Its ε∞ was very uneven or far too large, as a level in the gap can make it, and is left out."], "structure_from_the_learned_potential": {"cubic_cell_side_angstrom": 10.24, "positions_angstrom": {"B": [[2.617, 9.909, 7.262], [9.762, 3.942, 7.97], [1.897, 2.414, 7.046], [5.14, 3.352, 6.673], [5.385, 1.187, 5.031], [9.652, 3.347, 9.785], [0.126, 4.903, 9.477], [8.998, 9.558, 8.743], [1.86, 4.84, 9.556], [7.514, 7.278, 10.052], [7.035, 1.887, 2.574], [0.164, 2.399, 6.899], [5.127, 0.379, 9.033], [6.921, 4.648, 8.68], [2.457, 2.073, 8.624], [7.653, 9.313, 2.743], [3.507, 0.66, 8.531], [4.439, 7.399, 9.115], [6.953, 4.141, 0.282], [4.307, 6.344, 7.766], [5.808, 1.649, 10.07], [5.897, 8.964, 3.299], [2.508, 3.929, 8.05], [9.414, 1.535, 5.75], [4.897, 10.156, 2.243], [5.077, 5.914, 4.996], [8.804, 0.116, 0.275], [5.785, 7.413, 10.214], [7.652, 0.49, 1.726], [6.365, 9.543, 1.583], [5.92, 4.432, 5.229], [1.138, 5.201, 8.033], [2.914, 7.464, 8.303], [7.543, 3.658, 3.234], [7.736, 0.08, 7.639], [3.964, 4.544, 7.371], [8.096, 0.72, 3.641], [5.471, 1.334, 3.171], [6.674, 5.892, 0.15], [7.687, 1.574, 0.098], [7.363, 4.3, 6.048], [5.44, 6.93, 6.481], [7.734, 1.89, 7.563], [5.756, 9.682, 5.197], [5.104, 3.189, 10.132], [7.077, 0.651, 5.241], [6.752, 2.03, 4.246], [4.229, 4.413, 5.545], [7.318, 9.416, 4.415], [3.603, 9.028, 8.632], [4.92, 0.888, 7.441], [0.147, 7.622, 7.645], [0.923, 3.768, 0.326], [8.183, 4.419, 7.554], [7.765, 3.468, 1.705], [4.61, 10.226, 3.982], [7.831, 5.994, 7.039], [5.542, 4.759, 9.736], [2.706, 7.094, 6.672], [6.82, 3.336, 7.542], [5.028, 8.617, 6.475], [0.965, 2.107, 9.808], [0.936, 1.373, 8.09], [9.758, 2.172, 8.529], [2.475, 3.261, 9.869], [6.787, 1.14, 8.805], [8.276, 7.873, 8.646], [8.097, 8.801, 10.038], [8.574, 0.974, 8.955], [3.243, 1.386, 6.842], [1.057, 3.931, 6.81], [6.682, 5.99, 5.706], [6.021, 1.034, 1.443], [5.383, 3.889, 8.314], [5.504, 8.86, 9.08], [3.878, 5.953, 6.233], [6.105, 9.819, 7.791], [4.841, 6.137, 0.235]], "C": [[1.283, 8.15, 2.237], [9.541, 1.195, 4.203], [0.153, 9.142, 8.081], [8.243, 3.083, 0.327], [8.792, 7.227, 7.353], [3.404, 8.592, 6.927], [8.094, 0.974, 6.375], [6.528, 8.725, 0.223], [1.461, 6.749, 7.6], [1.117, 10.071, 7.804], [7.118, 3.553, 4.625], [3.693, 3.13, 0.648], [4.696, 1.846, 6.3]], "H": [[9.884, 0.2, 0.737], [8.441, 8.458, 2.505], [3.6, 3.898, 1.413], [4.138, 5.945, 1.165], [5.55, 7.831, 3.278], [8.594, 7.988, 6.582], [4.841, 6.347, 3.922], [2.201, 7.61, 2.477], [0.751, 8.391, 3.16], [1.083, 4.485, 5.756], [3.581, 2.164, 1.144], [0.914, 3.859, 1.516], [7.43, 6.431, 4.87], [3.464, 3.839, 4.842], [1.532, 9.073, 1.709], [3.864, 9.932, 1.708], [8.032, 8.625, 4.939], [10.025, 1.968, 3.604], [9.736, 5.842, 9.873], [2.475, 5.728, 10.035], [0.644, 7.529, 1.606], [0.99, 1.247, 0.382], [3.444, 10.065, 4.12], [0.0, 0.344, 4.174]]}}, "structure_relaxed_by_dft": {"cubic_cell_side_angstrom": 10.24, "positions_angstrom": {"B": [[2.584, 9.76, 7.489], [9.749, 3.983, 7.98], [1.846, 2.381, 6.987], [5.232, 3.449, 6.641], [5.44, 1.253, 5.034], [9.666, 3.335, 9.768], [0.136, 4.91, 9.529], [8.927, 9.522, 8.765], [1.841, 4.839, 9.569], [7.467, 7.291, 10.131], [7.023, 1.97, 2.492], [0.157, 2.408, 6.824], [5.247, 0.422, 8.807], [6.944, 4.633, 8.768], [2.436, 2.06, 8.595], [7.607, 9.308, 2.7], [3.521, 0.688, 8.406], [4.4, 7.311, 9.187], [7.165, 4.317, 0.31], [4.606, 6.083, 7.83], [5.727, 1.651, 10.023], [5.902, 8.984, 3.244], [2.497, 3.908, 8.042], [9.461, 1.555, 5.683], [4.87, 10.159, 2.279], [5.072, 5.956, 4.99], [8.713, 0.196, 0.24], [5.776, 7.364, 0.224], [7.606, 0.494, 1.656], [6.312, 9.575, 1.507], [5.914, 4.466, 5.158], [1.131, 5.16, 8.02], [2.87, 7.403, 8.359], [7.746, 3.868, 3.329], [7.729, 0.064, 7.519], [3.923, 4.541, 7.334], [8.091, 0.741, 3.567], [5.467, 1.398, 3.139], [6.63, 5.929, 0.513], [7.636, 1.662, 0.09], [7.218, 4.149, 6.114], [5.482, 6.857, 6.483], [7.94, 1.895, 7.573], [5.855, 9.82, 5.274], [4.952, 3.131, 0.004], [7.104, 0.725, 5.191], [6.756, 2.078, 4.177], [4.235, 4.449, 5.531], [7.33, 9.42, 4.378], [3.714, 8.927, 8.649], [4.888, 0.89, 7.28], [0.181, 7.612, 7.754], [0.935, 3.773, 0.331], [8.141, 4.42, 7.617], [7.894, 3.427, 1.819], [4.65, 10.219, 4.027], [7.787, 6.017, 7.125], [5.625, 4.639, 9.976], [2.669, 7.066, 6.649], [6.778, 3.315, 7.647], [5.098, 8.465, 6.821], [0.916, 2.102, 9.775], [0.885, 1.364, 8.022], [9.727, 2.195, 8.501], [2.453, 3.211, 9.845], [6.756, 1.668, 8.76], [8.214, 7.806, 8.705], [8.05, 8.799, 10.045], [8.434, 0.971, 8.903], [3.254, 1.584, 6.718], [1.016, 3.96, 6.789], [6.722, 5.938, 5.684], [5.991, 1.032, 1.364], [5.29, 4.313, 8.332], [5.485, 8.96, 8.977], [3.891, 5.989, 6.249], [6.118, 9.696, 7.48], [4.882, 6.086, 0.464]], "C": [[1.354, 7.988, 2.052], [9.542, 1.205, 4.122], [0.11, 9.126, 8.158], [8.3, 3.101, 0.394], [8.809, 7.185, 7.423], [3.401, 8.469, 7.058], [8.128, 0.993, 6.318], [6.425, 8.738, 0.106], [1.48, 6.725, 7.644], [1.078, 10.054, 7.845], [7.162, 3.548, 4.628], [3.582, 3.095, 0.751], [4.729, 1.958, 6.276]], "H": [[9.8, 0.354, 0.668], [8.39, 8.452, 2.444], [3.415, 3.878, 1.493], [4.015, 5.836, 1.229], [5.515, 7.871, 3.257], [8.672, 7.952, 6.636], [4.839, 6.37, 3.909], [2.434, 7.856, 2.134], [0.918, 8.029, 3.052], [1.08, 4.499, 5.724], [3.417, 2.122, 1.236], [0.918, 3.839, 1.521], [7.549, 6.313, 4.887], [3.456, 3.861, 4.85], [1.135, 8.918, 1.523], [3.803, 9.949, 1.798], [8.051, 8.651, 4.933], [10.042, 1.974, 3.518], [9.78, 5.865, 9.931], [2.471, 5.725, 10.04], [0.925, 7.147, 1.505], [0.979, 1.223, 0.324], [3.486, 10.038, 4.204], [10.223, 0.334, 4.066]]}}, "notes_on_the_results": {"known_limit": "A later test found that the cells of amorphous B₆₈H₂₁C₁₁ at 1.583 g/cm³ (a packing of 69) have partly unmixed. On average, H is 44% of the atoms in a cell's richer half and 5% in the other, where a random mix would give about 27% and 15%. The means over the cells may therefore depend on their size, and needn't be a uniform film's. "}, "run_times": ["melt and quenches on learned NEPs in LAMMPS, and an anneal on PET-MAD-S 1.6, 6 runs (115 to 119 atoms): 3,076 to 7,903 s each on 4 vCPUs (AMD EPYC, Intel Xeon).", "r²SCAN+rVV10 relaxation in VASP, 4 runs (115 to 119 atoms): 449 to 1,268 s each on 16 vCPUs (AMD EPYC, Intel Xeon).", "r²SCAN response to a field in VASP, 2 runs (115 to 119 atoms): 1,119 to 1,744 s each on 16 vCPUs (AMD EPYC).", "r²SCAN+rVV10 force constants in VASP, with no result: 391 s on 16 vCPUs (AMD EPYC).", "r²SCAN+rVV10 elastic constants in VASP, with no result, 2 runs: 353 to 435 s each on 16 vCPUs (AMD EPYC).", "HSE06 levels in VASP, 2 runs (115 to 119 atoms): 63 to 74 s each on 16 vCPUs (AMD EPYC, Intel Xeon).", "r²SCAN optical spectrum in VASP, 2 runs (115 to 119 atoms): 279 to 459 s each on 16 vCPUs (AMD EPYC).", "r²SCAN+rVV10 force constants in VASP (115 atoms): 665 s on 16 vCPUs (AMD EPYC).", "r²SCAN+rVV10 elastic constants in VASP, 2 runs (119 atoms): 570 to 933 s each on 16 vCPUs (Intel Xeon)."]}